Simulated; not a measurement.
{"formula": "CaNiO3", "space_group": "I4/mcm", "property": "electric field gradients and quadrupole couplings", "method": {"name": "r²SCAN+U (U = 2.4 eV on Ni)", "program": "our DFT code", "known_error": "In our tests on 74 crystals, none a known magnet or with a U, 83 quadrupole couplings lay typically 10% from the measured ones, but small ones can be far off, and in four salts with nearly degenerate d orbitals Fe's Mössbauer splittings were mostly 1.6 to 3 times too large."}, "notes": ["The gradients are for atoms at rest. Vzz is the tensor's principal value of largest size. A coupling is the size of eQVzz/h, for the isotope's tabulated quadrupole moment Q (Stone, IAEA, INDC(NDS)-0833, 2021). A site's number counts its element's sites in the structure's order.", "The gradient at Ni is less sure than the known error says. In our repeats of gradients over 0.3 × 10²¹ V/m² that passed our other checks, our DFT code's and VASP's sizes differed by over a quarter at 17 of 48 sites of Ni and 12 of 44 of Ir, against 4% of all others.", "The gradients are those of the magnetic state, whose order, uneven filling of the orbitals or slight distortion can give a site a gradient or an asymmetry that the structure's symmetry forbids. Where it makes a site's atoms differ, the largest is given. An NQR line leaves out the hyperfine field of that order, which would split it.", "The remaining notes are on the crystal's structure and ground state.", "r²SCAN+U can choose the wrong magnetic order, or give one to a crystal that really has none."], "caution": "Some of these results are doubtful; see the notes after them.", "values": {"sites": {"Ca": {"Vzz_1e21_V_per_m2": -3.23, "asymmetry": 0.0, "isotope": "43Ca", "quadrupole_coupling_size_MHz": 3.18, "highest_NQR_line_MHz": 0.682}, "Ni": {"Vzz_1e21_V_per_m2": 1.48, "asymmetry": 0.0, "isotope": "61Ni", "quadrupole_coupling_size_MHz": 5.78, "highest_NQR_line_MHz": 2.89}, "O1": {"Vzz_1e21_V_per_m2": 17.6, "asymmetry": 0.0, "Vzz_axis": "along c (towards a neighbouring Ni)", "isotope": "17O", "quadrupole_coupling_size_MHz": 10.9, "highest_NQR_line_MHz": 3.26}, "O2": {"Vzz_1e21_V_per_m2": -13.5, "asymmetry": 0.6, "Vzz_axis": "along c", "isotope": "17O", "quadrupole_coupling_size_MHz": 8.33, "highest_NQR_line_MHz": 2.36}}}, "structure": {"cell": {"a": 5.089, "c": 8.03}, "sites": [["Ca", "4b", 0, 0.5, 0.25], ["Ni", "4c", 0, 0, 0], ["O", "4a", 0, 0, 0.25], ["O", "8h", 0.1721, 0.6721, 0]], "relaxed_in": "r²SCAN+U (U = 2.4 eV on Ni)", "starting_structure": "a calculated one from the Alexandria database"}, "ground_state": {"method": "r²SCAN+U", "program": "our DFT code", "energy_above_hull_meV_per_atom": 113, "magnetic_order": "ferrimagnetic"}, "notes_on_the_results": {"notes": ["By Löwdin's projections, O1's p orbital along the axis of Vzz holds 1.39 electrons, and the two across it 1.80 each on average; O2's p orbital along the axis of Vzz holds 1.84 electrons, and the two across it 1.52 each on average. These counts move charge from anions to cations, so they compare only between sites with like neighbours, and to about 0.03 electron. In our tests such counts followed large changes of a gradient, but not always those of about 10%.", "At Ca and Ni, a coarser mesh of k-points may change the gradient by up to a quarter, or by 0.04 × 10²¹ V/m² where it is small.", "The remaining notes are on the crystal's structure and ground state.", "Another structure of this formula, one from our own calculations in space group P6_322, lies 102 meV per atom below the crystal.", "The electrons with a U may settle in several states, and this is the lowest that a search found in this cell.", "The crystal comes out as a metal with its U, which suits insulators: a U favours moments, and an order of charges or orbitals that would open a gap can be missed."]}, "run_times": {"this_property": ["Our DFT code, r²SCAN+U single point with electric field gradients, 2 runs (10 atoms, spin-polarised): 50 s (2,025 k-points) and 82 s (3,888 k-points) on 16 vCPUs (Intel Xeon).", "Our DFT code, r²SCAN+U single point (10 atoms, 800 k-points, spin-polarised): 91 s on 4 vCPUs (Intel Xeon).", "Together these used 41 vCPU-minutes."]}}